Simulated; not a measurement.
{"reaction": "GeMe(OMe)3 → Ge(OMe)3 + Me", "what": "Loss of Me from trimethoxy(methyl)germane as a radical, in the gas", "ligands": {"Me": "methyl", "OMe": "methoxo"}, "about": "Each species is calculated as one uncharged molecule in vacuum, in its lowest form found, whatever its form in a real solid, liquid or vapour. Molecules are chosen to fill series, and some have never been made.", "series": ["Loss of Me from MMe(OMe)3 as a radical, in the gas", "Loss of Me from GeMeZ3 as a radical, in the gas", "Loss of Me from GeMeₙ(OMe)₄₋ₙ as a radical, in the gas"], "method": {"program": "Our DFT code, in Gaussian basis sets, with all electrons and scalar relativity (X2C).", "structures": "Shapes, conformers and spins were searched with the learned potential OrbMol-v2. The lowest few of each spin were then relaxed in PBE0-D3(BJ), which also gave the harmonic vibrations. That used x2c-TZVPPall on C and H, and the energies' basis on other atoms.", "energies": "Single points on those structures, each with a search for lower electronic states, in x2c-TZVPPall (quadruple zeta from K on) with added diffuse functions, and with no counterpoise correction. Open shells are unrestricted, and so is a singlet where that lowers it. Each species has the spin that is lowest in ωB97M-V, which is the main method. ωB97M(2) is a double hybrid.", "CCSD(T)": "On restricted Hartree–Fock orbitals, in x2c-TZVPPall, plus MP2's change on going to x2c-QZVPPall with added diffuse functions. Hf to Hg instead have cc-pwCVTZ-PP and cc-pwCVQZ-PP, with core potentials. The valence is correlated, with any shells just under it, and the rest is frozen. It isn't extrapolated to a complete basis.", "ωB97M-V in PySCF": "A repeat in a second code, PySCF, on the same structures, in def2-TZVPPD, which has core potentials beyond Kr and otherwise no relativity.", "thermal_terms": "An ideal gas at 1 bar, of rigid rotors with PBE0-D3(BJ)'s unscaled harmonic vibrations. The entropy of modes under about 100 cm⁻¹ is damped by Grimme's formula. Only one conformer counts, so entropies and free energies of floppy molecules are rough. All the methods share these terms, and the spin–orbit shift.", "charges_and_bond_orders": "Intrinsic charges and spin populations come from our DFT code's own form of intrinsic atomic orbitals, and bond orders are Wiberg–Mayer indices in similar orbitals.", "spin_orbit_coupling": "Only degenerate radicals' first-order lowering is counted, from their PBE0 orbitals, or for a free atom from our DFT code's built-in PBE atom."}, "check_against_measurements": "On 36 measured main-group bond enthalpies (nearly all to H, halogens or alkyls, and none of them to Ga or In), ωB97M-V is off by a mean of 10 kJ/mol (3.1%), and passes the marks that were set beforehand. Its changes between like molecules are 18% off, and 40 of the 40 clear ones have the right sign. The other methods' mean errors are PBE0-D3(BJ) 4.7% on 39, r²SCAN-D4 5.4% on 39, ωB97M(2) 3.3%, CCSD(T) 3.3% on 38. Cases that the two ωB97M functionals were probably fitted to don't count for those.", "check_of_the_search": "Of 139 random reactions that were searched again, with 2.5 times the effort and other random starts, 0 of 263 species and 2 of 32 saddles came out over 4 kJ/mol lower. The largest fall in a barrier was 41 kJ/mol (13%). The reaction enthalpies moved by a mean of 0.1 kJ/mol (0.04%). That leaves out 1 whose repeat hadn't ended.", "products_less_reactants": {"enthalpy_at_298_K_kJ_per_mol": {"ωB97M-V": 338.6, "PBE0-D3(BJ)": 327.6, "r²SCAN-D4": 304.7, "ωB97M(2)": 345.4, "CCSD(T)": 347.4, "ωB97M-V in PySCF": 346.2}, "agreement": "The 6 values agree on its sign. They span 43 kJ/mol, or 13% of ωB97M-V's.", "its_parts_kJ_per_mol": {"ωB97M-V electronic energy": 354.4, "spin–orbit shift": 0.0, "PBE0-D3(BJ) zero-point energy": -21.0, "heating to 298 K": 5.2}, "PBE0-D3(BJ)_entropy_at_298_K_J_per_mol_K": 156, "ωB97M-V_Gibbs_energy_at_1_bar_kJ_per_mol": {"298 K": 292, "500 K": 260, "700 K": 228}, "D3(BJ)_dispersion's_part_of_PBE0's_value_kJ_per_mol": 10.4}, "the_broken_bond_in_PBE0-D3(BJ)": {"ligand": "Me", "distances_Å": {"Ge–C": 1.914}, "bond_order": 0.9, "relaxed_force_constant_N_per_m": 289, "ligand's_intrinsic_charge_e": -0.21, "ligand's_Bader_charge_e": -0.31, "electronic_energy_to_part_the_unrelaxed_fragments_kJ_per_mol": 390, "their_relaxation_afterwards_kJ_per_mol": {"the rest": -18, "the ligand": -29}}, "ceilings_on_the_rate": {"method": "A rough ceiling, as no path was searched: the equilibrium constant, times the rate at which the two products would rejoin if every collision of hard spheres 5 Å across did so, and at most kT/h. A barrier to rejoining, a change of spin or the need to line up makes the real rate lower, perhaps by powers of ten. It's the forward rate alone, in the high-pressure limit, so a small molecule at a reactor's pressure can be far slower, and a surface far faster. The rates aren't checked against measurements, and an error of 10 kJ/mol changes one 8-fold at 300 °C. The methods share their entropies, whose error can be tenfold too, and isn't in the spread.", "200 °C": {"log10_of_the_rate_per_s": {"ωB97M-V": -19.2, "PBE0-D3(BJ)": -17.9, "r²SCAN-D4": -15.4, "ωB97M(2)": -19.9, "CCSD(T)": -20.1}, "spread_across_methods_in_powers_of_ten": 4.7, "in_ωB97M-V": {"set_by": "the products' parting", "ΔH_kJ_per_mol": 339, "log10_of_the_prefactor_of_exp(−ΔH/RT)_per_s": 18.3}}, "300 °C": {"log10_of_the_rate_per_s": {"ωB97M-V": -12.7, "PBE0-D3(BJ)": -11.6, "r²SCAN-D4": -9.6, "ωB97M(2)": -13.3, "CCSD(T)": -13.5}, "spread_across_methods_in_powers_of_ten": 3.9, "in_ωB97M-V": {"set_by": "the products' parting", "ΔH_kJ_per_mol": 339, "log10_of_the_prefactor_of_exp(−ΔH/RT)_per_s": 18.2}}, "400 °C": {"log10_of_the_rate_per_s": {"ωB97M-V": -8.1, "PBE0-D3(BJ)": -7.2, "r²SCAN-D4": -5.5, "ωB97M(2)": -8.6, "CCSD(T)": -8.8}, "spread_across_methods_in_powers_of_ten": 3.3, "in_ωB97M-V": {"set_by": "the products' parting", "ΔH_kJ_per_mol": 338, "log10_of_the_prefactor_of_exp(−ΔH/RT)_per_s": 18.1}}}, "species": [{"species": "GeMe(OMe)3", "name": "trimethoxy(methyl)germane", "formula": "C4H12GeO3", "spin": "singlet", "starts_relaxed": {"by the learned potential": 32, "by DFT, until clearly higher": 3}, "in_PBE0-D3(BJ)": {"bonds_to_the_centre": [{"ligand": "Me", "count": 1, "distances_Å": {"Ge–C": 1.914}, "bond_order": 0.9, "relaxed_force_constant_N_per_m": 289, "ligand's_intrinsic_charge_e": -0.21}, {"ligand": "OMe", "count": 2, "distances_Å": {"Ge–O": 1.771}, "bond_order": 0.75, "relaxed_force_constant_N_per_m": 373, "ligand's_intrinsic_charge_e": -0.45}, {"ligand": "OMe", "count": 1, "distances_Å": {"Ge–O": 1.756}, "bond_order": 0.79, "relaxed_force_constant_N_per_m": 399, "ligand's_intrinsic_charge_e": -0.43}], "angles_degrees": {"C–Ge–O": [107, 110, 116], "O–Ge–O": [104, 107, 112]}, "centre's_charge_e": {"intrinsic": 1.53, "Bader": 2.25}, "dipole_moment_D": 1.02, "highest_filled_level_eV": -7.74, "orbital_gap_eV": 7.49, "zero_point_energy_kJ_per_mol": 428.3, "entropy_at_298_K_J_per_mol_K": 479, "strongest_harmonic_infrared_bands_[cm⁻¹,km/mol]": [[637, 95], [817, 86], [1113, 365], [1132, 210], [3005, 118]], "atoms_Å": "Ge 0.000 0.000 0.000; C 0.982 0.145 -1.636; H 0.409 -0.300 -2.448; H 1.178 1.193 -1.856; H 1.929 -0.381 -1.530; C -1.869 2.001 -0.204; O -1.660 0.617 -0.036; H -1.586 2.339 -1.208; H -1.310 2.594 0.528; H -2.933 2.200 -0.068; C -1.222 -2.122 1.299; O -0.186 -1.689 0.443; H -1.316 -3.204 1.184; H -2.180 -1.658 1.051; H -0.991 -1.908 2.348; C 0.437 0.901 2.563; O 0.881 0.921 1.225; H 0.962 1.689 3.106; H 0.662 -0.056 3.046; H -0.640 1.086 2.646"}}, {"species": "Ge(OMe)3", "name": "trimethoxogermanium", "formula": "C3H9GeO3", "spin": "doublet", "⟨S²⟩_in_ωB97M-V": 0.755, "starts_relaxed": {"by the learned potential": 32, "by DFT, until clearly higher": 3}, "in_PBE0-D3(BJ)": {"bonds_to_the_centre": [{"ligand": "OMe", "count": 3, "distances_Å": {"Ge–O": 1.777}, "bond_order": 0.84, "relaxed_force_constant_N_per_m": 339, "ligand's_intrinsic_charge_e": -0.39}], "angles_degrees": {"O–Ge–O": [106]}, "centre's_charge_e": {"intrinsic": 1.18, "Bader": 1.78}, "centre's_intrinsic_spin_population": 0.57, "dipole_moment_D": 0.9, "highest_filled_level_eV": -6.32, "orbital_gap_eV": 3.15, "zero_point_energy_kJ_per_mol": 329.1, "entropy_at_298_K_J_per_mol_K": 440, "strongest_harmonic_infrared_bands_[cm⁻¹,km/mol]": [[618, 190], [1096, 602], [3019, 233], [3086, 86], [3115, 56]], "atoms_Å": "Ge 0.000 0.000 0.000; C -0.458 1.949 1.920; O 0.005 1.667 0.616; H 0.214 1.547 2.686; H -0.484 3.034 2.028; H -1.463 1.553 2.089; C -2.105 -1.771 -0.355; O -1.625 -0.635 0.335; H -2.022 -1.654 -1.439; H -3.158 -1.889 -0.094; H -1.577 -2.682 -0.056; C 1.093 0.962 -2.361; O 0.112 0.136 -1.768; H 0.889 0.990 -3.433; H 2.102 0.562 -2.217; H 1.058 1.982 -1.969"}}, {"species": "Me", "name": "methyl radical", "formula": "CH3", "smiles": "[CH3]", "spin": "doublet", "⟨S²⟩_in_ωB97M-V": 0.753}], "run_times": ["search over shapes, conformers and spins, with the learned potential OrbMol-v2, 3 runs (4 to 20 atoms): 14 to 184 s each on 4 vCPUs (AMD EPYC).", "PBE0-D3(BJ) relaxations and vibrations, in our DFT code, 2 runs (16 to 20 atoms): 346 to 370 s each on 8 vCPUs (AMD EPYC).", "single points in four functionals, with PBE0's charges and bond orders, in our DFT code, 2 runs (16 to 20 atoms): 71 to 103 s each on 8 vCPUs (AMD EPYC).", "PBE0-D3(BJ) relaxations and vibrations, in our DFT code (4 atoms): 14 s on 4 vCPUs (Intel Xeon).", "single points in four functionals, with PBE0's charges and bond orders, in our DFT code (4 atoms): 15 s on 4 vCPUs (AMD EPYC).", "CCSD(T) in a triple-zeta basis, and MP2 in a quadruple-zeta one, in our DFT code (20 atoms): 505 s on 16 vCPUs (AMD EPYC).", "CCSD(T) in a triple-zeta basis, and MP2 in a quadruple-zeta one, in our DFT code, in which at least one calculation stopped for want of memory (16 atoms): 103 s on 16 vCPUs (AMD EPYC).", "CCSD(T) in a triple-zeta basis, and MP2 in a quadruple-zeta one, in our DFT code (16 atoms): 686 s on 32 vCPUs (AMD EPYC).", "CCSD(T) in a triple-zeta basis, and MP2 in a quadruple-zeta one, in our DFT code (4 atoms): 4 s on 4 vCPUs (AMD EPYC).", "PBE0-D3(BJ) single points of the two unrelaxed fragments, in our DFT code (16 atoms): 8 s on 4 vCPUs (AMD EPYC)."]}